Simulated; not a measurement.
{"step": "SiCl3CH3* → SiCl2CH3* + Cl*", "face": "CsCl-type RuSi(110)", "about": "Part of a network of reactions for the thermal atomic layer deposition of RuSi on itself. The slab was cut from the crystal at rev-vdW-DF2's lattice (a = 2.931 Å), and is 6.3 Å thick, with its lowest 50% of atoms held and Ru and Si outermost. In rev-vdW-DF2 it had the lowest surface energy of 8 endings of 5 low-index faces that aren't polar, each in its smallest cell, at chemical potentials midway between those of the film's equilibria with its two neighbouring solids. In rev-vdW-DF2's tests of this slab with Cl, CO and an adatom, a finer k-mesh than the energies' moved an energy of adsorption by up to 0.03 eV (1.5%), a wider cell (where the site was the same) by 0.02 eV (1.1%), and more held layers by 0.04 eV (2.2%), where the percentages are of those energies' mean size. The film is taken to be this form of the crystal, though it may grow in another, or be amorphous.", "method": "Plane-wave PAW DFT in our DFT code. rev-vdW-DF2 made the structures and vibrations, from starts that learned potentials proposed, and r²SCAN+rVV10, optB88-vdW and RPBE are single points on those structures. optB88-vdW is close kin to rev-vdW-DF2, so their agreement shows little, and RPBE has no dispersion, so it binds large fragments too weakly. A star marks what is adsorbed. Each fragment is alone in its cell on a clean face, where a film that grows is crowded and rough. Energies are electronic, with no zero-point energy unless they say so. The slab is Ru32Si32, with its lowest 32 atoms held, in a cell of 0.97 nm² by 25 Å, with a dipole correction. Its k-mesh is 2×2 shifted for structures and 3×3 for energies, which are extrapolated from a Gaussian smearing of 0.2 eV. Each energy had a search for lower electronic states. rev-vdW-DF2's also tested for a magnet, and the other methods have spin only where it found one. Wavenumbers are with the slab held still, so by the reduced mass the stretch of a bond to one of its atoms is too low, by up to about half where that atom is much the lighter. Reactants and products are each at their lowest found, and apart, from runs that aren't among those timed here. For a metal complex that any cycle doses, a whole silane, H2, O2, O3 and N2O, that is only among the forms in which it lands from the gas. Free molecules and solids were relaxed in rev-vdW-DF2 too, in cells and meshes of their own, and each method has one cutoff for them and the slab. Atoms count as bonded within 1.22 times the sum of their covalent radii plus 0.1 Å, and hollows of different stacking aren't told apart.", "search": "The learned potential PET-MAD began 18 scans and 40 guesses with the bonds half made, and refined the lowest, which it also tried at 24 other places. Another learned potential climbed from 32 copies of the lowest tops. DFT tried 3 of the lowest paths, and a lower one may exist. Moves between sites and conformers are taken to be faster than the step. One calculator jumped between all these structures, which is the likely cause of any warning on its trajectory's energy.", "known_errors": ["Against 15 barriers of small molecules on Ru, Rh, Ir and NiAl, derived from measurements (three are those of functionals that match molecular beams, one of them RPBE), the mean absolute error was 0.41 eV (46% of the mean size) in rev-vdW-DF2, 0.50 (55%) in r²SCAN+rVV10, 0.35 (39%) in optB88-vdW and 0.16 (18%) in RPBE. On average rev-vdW-DF2 put the 7 from the gas 0.56 eV (77%) too low, the 5 splittings on the surface 0.29 eV (31%) too low and the 3 recombinations 0.28 eV (22%) too high. In rev-vdW-DF2, 29 differences between them of over 0.2 eV (0.87 on average) were 58% off, and 86% had the right sign. So rev-vdW-DF2 missed our pass mark (0.2 eV and 25%, with differences under 50% off and 85% right in sign). RPBE met it. Trends between faces are barely tested. No measured case had a halogen, a precursor or a large ligand, or was on Mo or a silicide.", "A random 162 steps were searched again on PET-MAD alone, about three times as hard and from another seed. In rev-vdW-DF2 its top was over 0.1 eV lower (about 14% of a typical barrier) in 24, and that much higher in 11. Only 10 of the lower ones were converged saddles that lead to the products, and those were at most 0.5 eV lower.", "As a test of the program alone, VASP made r²SCAN+rVV10 single points on the same structures for 1099 steps of smaller fragments without spin. Its barriers differed from our DFT code's by a mean 0.004 eV (0.6% of their mean size), and by at most 0.03."], "outcome": "The top is a saddle that was converged on DFT's forces, with a negative curvature along its mode. DFT relaxations from its two sides gave the structures before and after it. Those could stop at 0.05 eV/Å, so either may be a shelf and no true minimum. It's the highest point of a path of several stages, not all of which DFT followed. The reactants are still whole on both sides of this saddle, so it only changes how they're bound. ", "top_above_the_reactants_eV": {"rev-vdW-DF2": 0.65, "r²SCAN+rVV10": 0.76, "optB88-vdW": 0.71, "RPBE": 0.93, "range": "0.28 eV, 37% of their mean size (0.11 eV without RPBE)"}, "top_above_the_free_molecule_eV": {"rev-vdW-DF2": 0.18, "r²SCAN+rVV10": 0.15, "optB88-vdW": 0.18, "RPBE": 1.44, "range": "1.29 eV, 265% of their mean size (0.03 eV without RPBE)", "signs": "agree"}, "reaction_energy_eV": {"rev-vdW-DF2": -0.83, "r²SCAN+rVV10": -0.75, "optB88-vdW": -0.75, "RPBE": -0.51, "range": "0.32 eV, 45% of their mean size (0.08 eV without RPBE)", "signs": "agree"}, "rates": {"about": "By transition-state theory, at kT/h over the highest in free energy of the top and the two sides, with no tunnelling, diffusion or count of equivalent paths. Where two fragments meet, a constant is per site, and is to be multiplied by both coverages. The adsorbate's atoms vibrate harmonically on a rigid slab, with imaginary modes and those under 50 cm⁻¹ raised to that, which understates the entropy of what is loosely bound.", "°C": [200, 300, 400], "forward": {"rev-vdW-DF2_zero_point_change_to_the_top_eV": -0.02, "rev-vdW-DF2_prefactor_over_the_top_at_300_°C_per_s": "6.8e+11", "log10_rate_constant_per_s": {"rev-vdW-DF2": [5.0, 6.2, 7.1], "r²SCAN+rVV10": [3.9, 5.3, 6.3], "optB88-vdW": [4.4, 5.7, 6.6], "RPBE": [2.1, 3.8, 5.0], "range": [2.9, 2.4, 2.1], "range_without_RPBE": [1.1, 0.9, 0.8]}}, "backward": {"rev-vdW-DF2_zero_point_change_to_the_top_eV": 0.0, "rev-vdW-DF2_prefactor_over_the_top_at_300_°C_per_s": "1.4e+12", "log10_rate_constant_per_s": {"rev-vdW-DF2": [-3.7, -0.9, 1.0], "r²SCAN+rVV10": [-4.0, -1.2, 0.8], "optB88-vdW": [-3.5, -0.7, 1.2], "RPBE": [-3.2, -0.5, 1.3], "range": [0.8, 0.7, 0.5], "range_without_RPBE": [0.5, 0.5, 0.4]}}, "from_the_gas": {"about": "Of an ideal gas that is trapped at every collision, and then either leaves or takes this step, on 15 sites a nm².", "collisions_per_site_and_s_at_10_Pa": [6600.0, 6000.0, 5500.0], "log10_chance_per_collision": {"rev-vdW-DF2": [-6.7, -6.1, -5.8], "r²SCAN+rVV10": [-6.3, -5.9, -5.5], "optB88-vdW": [-6.7, -6.2, -5.8], "RPBE": [-20.1, -17.3, -15.2], "range": [13.8, 11.4, 9.7], "range_without_RPBE": [0.4, 0.3, 0.3]}}}, "in_rev-vdW-DF2": {"apart": {"SiCl3CH3*": "Cl to 1 Ru (×2)", "SiCl2CH3*": "Si to 1 Ru; Cl to 1 Ru", "Cl*": "Cl to 2 Ru"}, "along_the_path": {"before": {"eV_against_the_top_on_the_structures_mesh": -0.63, "parting_Si5–Cl8_Å": 2.09, "bonded": "Cl to 1 Ru"}, "top": {"eV_against_the_top_on_the_structures_mesh": 0.0, "parting_Si5–Cl8_Å": 2.23, "bonded": "Cl to 1 Ru (×2)"}, "after": {"eV_against_the_top_on_the_structures_mesh": -0.54, "parting_Si5–Cl8_Å": 2.33, "bonded": "Si to 1 Ru; Cl to 1 Ru (×2)"}}, "at_the_top": {"bonds_to_the_slab_Å": {"Cl6–Ru(s)": [2.55], "Cl8–Ru(s)": [2.48]}, "own_bonds_Å": {"C1–H2": 1.1, "C1–H3": 1.1, "C1–H4": 1.1, "C1–Si5": 1.86, "Si5–Cl6": 2.16, "Si5–Cl7": 2.08, "Si5–Cl8": 2.23}, "bader_charge_e": -0.18, "bader_charges_e": {"C1": -0.73, "H2": 0.05, "H3": 0.05, "H4": 0.04, "Si5": 2.45, "Cl6": -0.68, "Cl7": -0.72, "Cl8": -0.64}, "work_function_eV": {"clean": 5.14, "with_it": 4.82}, "d_band_centre_of_the_bonded_atoms_when_clean_eV": -1.33, "largest_move_of_a_slab_atom_Å": 0.21, "wavenumbers_cm-1": "89i 37 58 65 69 107 131 153 186 200 214 243 292 409 472 699 780 793 1230 1381 1389 2933 3015 3037", "structure_Å": "C1 0.00 0.00 3.36; H2 -0.37 0.15 4.38; H3 0.56 -0.94 3.31; H4 -0.85 -0.06 2.66; Si5 1.09 1.45 2.93; Cl6 -0.28 3.05 2.49; Cl7 1.86 2.28 4.68; Cl8 3.08 0.61 2.35; Ru(s) 0.17 2.57 0.02; Ru(s) 3.49 0.23 -0.08"}}, "notes": ["SiCl3CH3* is taken as it lands from the gas, with no full bond from its Si to the slab. A form with one may be much lower, and may be the one in which it lands on another face.", "In RPBE the reactant lies above the free molecule at this structure, so that method's rates here mean little."], "run_times": ["a search for a fragment's poses with the learned potential PET-MAD (72 atoms): 436 s on 16 vCPUs (AMD EPYC).", "a search for a step's saddles with the learned potential PET-MAD (72 atoms): 1,845 s on 16 vCPUs (AMD EPYC).", "rev-vdW-DF2 search for a saddle and its ends in our DFT code, with the learned potential PET-MAD choosing the steps, 2 runs (72 atoms): 430 to 4,025 s each on 16 vCPUs (AMD EPYC).", "rev-vdW-DF2 relaxation of a slab in our DFT code (64 atoms): 22 s on 16 vCPUs (AMD EPYC).", "rev-vdW-DF2 single point on a slab in our DFT code, with a search for lower electronic states, 3 runs (64 to 72 atoms): 13 to 256 s each on 16 vCPUs (AMD EPYC).", "r²SCAN+rVV10 single point on a slab in our DFT code, with a search for lower electronic states, 2 runs (64 to 72 atoms): 79 to 140 s each on 16 vCPUs (AMD EPYC).", "optB88-vdW single point on a slab in our DFT code, with a search for lower electronic states, 2 runs (64 to 72 atoms): 22 to 62 s each on 16 vCPUs (AMD EPYC).", "RPBE single point on a slab in our DFT code, with a search for lower electronic states, 2 runs (64 to 72 atoms): 19 to 40 s each on 16 vCPUs (AMD EPYC).", "searches for saddles and their ends with a learned potential, and not DFT (72 atoms): 19 s on one shared H100.", "rev-vdW-DF2 force constants of an adsorbate by finite differences in our DFT code, 2 runs (72 atoms): 375 to 408 s each on 16 vCPUs (AMD EPYC)."]}